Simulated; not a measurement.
{"formula": "CaMgPdGa2", "space_group": "Imm2", "property": "plasma frequency and Fermi velocity", "method": {"name": "r²SCAN", "program": "The DFT code and BoltzTraP2 26.3.1", "known_error": "In our tests on 28 metals, its plasma frequencies missed the measured ones by 13% in the median and were mostly too high, most of all in the magnets Fe and FeSn, at 1.7 and 2.6 times the measured."}, "notes": ["BoltzTraP2 interpolated the bands from 941 irreducible k-points. The sums over the Fermi surface are at 300 K, without spin–orbit coupling. The plasma frequency is Drude's, unscreened. All electrons are taken to have one mean free path λ, which isn't calculated. Correlations that make electrons heavier are left out."], "values": {"plasma_frequency_eV": 5.76, "rms_fermi_velocity_1e5_m_per_s": 6.79, "resistivity_times_mean_free_path_1e-16_ohm_m2": 11.1, "lowest_plasma_frequency_eV": 5.35, "highest_plasma_frequency_eV": 6.25, "resistivity_times_mean_free_path_along_best_axis_1e-16_ohm_m2": 10.3, "resistivity_times_mean_free_path_along_worst_axis_1e-16_ohm_m2": 11.6}, "structure": {"cell": {"a": 4.173, "b": 4.278, "c": 11.316}, "sites": [["Ca", "2a", 0, 0, 0], ["Mg", "2b", 0, 0.5, 0.2472], ["Pd", "2a", 0, 0, 0.6113], ["Ga", "2a", 0, 0, 0.3934], ["Ga", "2b", 0, 0.5, 0.7453]], "relaxed_in": "r²SCAN", "starting_structure": "a calculated one from the Alexandria database"}, "ground_state": {"method": "r²SCAN", "program": "dft", "energy_above_hull_meV_per_atom": 81, "magnetic_order": "none"}, "notes_on_the_results": {"notes": ["The plasma frequency is 6.25 eV along c, 5.63 along b and 5.35 along a, with a root mean square of 5.76. On their own k-mesh, these sums have 0.56 states per eV and atom at the Fermi level.", "The resistivity times λ is 10.3 × 10⁻¹⁶ Ω m² along c, 11.5 along b and 11.6 along a, with a harmonic mean of 11.1."]}, "run_times": {"this_property": ["r²SCAN single point with band energies, 4 runs (5 atoms, 480 k-points): from 21 s (bands at 143 k-points) to 33 s (bands at 320 k-points) on 4 vCPUs (AMD EPYC), summing to 1.8 min.", "r²SCAN single point with band energies (5 atoms, 480 k-points, bands at 941 k-points): 18 s on 16 vCPUs (AMD EPYC).", "BoltzTraP2, band interpolation and Boltzmann transport, 3 runs (5 atoms): from 8 s (4 bands, 143 irreducible k-points) to 13 s (5 bands, 941 irreducible k-points) on 4 vCPUs (AMD EPYC), summing to 30 s.", "Together these used 14 vCPU-minutes."]}}